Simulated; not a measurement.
{"formula": "BiTi4N2S", "space_group": "P-6m2", "property": "optical response and colour of a metal", "method": {"name": "r²SCAN", "program": "dft", "known_error": "In our tests on 21 metals, its reflectance near 633 nm missed the measured one by 4 percentage points in the median, but by 19 to 28 in copper, TiN and AuAl₂, and in an earlier test by 38 in VN."}, "notes": ["The spectrum is that of independent particles, without local fields or spin–orbit coupling. The free electrons' damping isn't calculated, but taken as 0.1 eV. The transitions between bands are smeared by 0.1 eV, and their lifetimes, which would smooth peaks and dips, are left out.", "A reflectance is a flat surface's at normal incidence, and the colour is that of its mirror reflection in daylight. They and ε are means over polarisations. The film is free-standing and has that mean ε, and the sunlight is AM1.5G. The sphere is far smaller than the wavelength, and a value for a range is a mean over photon energy.", "The lowest plasmon is taken as the first energy at which ε₁ rises through zero with an ε₂ under 2, or under 5 if that zero is sharp. The strongest peak of energy loss can lie far higher. Over 8 eV ε₁ often grazes zero, so the plasmon can be many eV wide, and another zero could have counted. Its energy hasn't been tested against measurement."], "values": {"unscreened_plasma_energy_of_free_electrons_eV": 4.29, "least_unscreened_plasma_energy_over_polarisations_eV": 3.35, "polarisation_of_plasmon_and_onset": "across c", "lowest_plasmon_eV": 17.85, "interband_onset_eV": null, "reflectance_percent": {"450 nm": 53, "550 nm": 51, "633 nm": 56, "650 nm": 56}, "permittivity_at_633_nm": {"ε1": -2.4, "ε2": 18}, "interband_ε2": {"0.5 eV": 30, "0.75 eV": 47, "1 eV": 47, "1.25 eV": 37, "1.5 eV": 25, "2 eV": 18, "3 eV": 9.0, "5 eV": 10}, "plasmonic_quality_−ε1/ε2_at_633_nm": 0.13, "colour_CIELAB": {"L*": 78, "a*": 3, "b*": 1, "C*": 3}, "sunlight_absorbed_by_an_opaque_piece_percent": 41, "daylight_through_a_10_nm_film_percent": 27, "width_of_hyperbolic_range_eV": 0.0, "absorption_of_a_small_sphere_in_water_um2_per_um3": {"400 to 700 nm": 19, "700 to 1350 nm": 4.6}, "mean_interband_ε2_from_800_to_2500_nm": 39}, "structure": {"cell": {"a": 3.251, "c": 12.013}, "sites": [["Bi", "1a", 0, 0, 0], ["Ti", "2g", 0, 0, 0.3585], ["Ti", "2h", "1/3", "2/3", 0.1919], ["N", "2i", "2/3", "1/3", 0.2726], ["S", "1d", "1/3", "2/3", 0.5]], "relaxed_in": "r²SCAN", "starting_structure": "a calculated one from the Open Quantum Materials Database"}, "ground_state": {"method": "r²SCAN", "program": "dft", "energy_above_hull_meV_per_atom": 107, "magnetic_order": "none"}, "notes_on_the_results": {"notes": ["The free electrons' plasma energy is 4.29 eV (4.7 across c and 3.4 along c). The plasmon is given for light polarised across c, where the crystal conducts best. That polarisation's ε₁ first rises through zero at 0.63 eV, but with an ε₂ of 39 that is too damped to count as a plasmon. The lowest zero that is sharp, or has little loss, is the plasmon at 17.85 eV.", "Up to 8 eV, the mean ε₂ of the transitions between bands has local peaks of 47 at 0.9 eV, 12 at 4.7 eV and 8.4 at 6.7 eV. For light polarised across c, the ε₂ of the transitions between bands is already over 1 at 0.3 eV, the lowest energy that is looked at, so no onset is given. A clear window, in which it stays under 1 just above the plasmon, is looked for only where the plasmon lies under 5 eV.", "At 633 nm, by axis, ε is −5.5 + 16i across c and 3.7 + 22i along c. Depending on the polarisation, it reflects 58% across c and 53% along c, a contrast of 5 points.", "The absorption of a small sphere of it in water has no strong, clear peak between 0.5 and 5 eV, but rises to 51 μm² per μm³ by 5 eV. The sphere's plasmon needs ε₁ near −3.5 and a small ε₂.", "From 0.92 eV to 2.30 eV, ε₁ is negative for one polarisation and positive for another, and that is the widest of several such stretches. But to count as hyperbolic it has to be larger in size than ε₂ in both, and no such range is 0.05 eV wide. Within that stretch it comes nearest at 1.88 eV, where ε is −6.1 + 17i across c and 4.3 + 21i along c."]}, "run_times": {"this_property": ["r²SCAN single point with independent-particle optics (8 atoms, 676 k-points, 96 bands, k·p interpolation between the k-points): 74 s on 4 vCPUs (Intel Xeon)."]}}